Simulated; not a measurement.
{"formula": "AgCrO4", "space_group": "P2_1/c", "property": "a calculation that gave no result", "of": {"calculation": "magnetocrystalline anisotropy", "settings": {"functional": "r2SCAN", "self-consistent": false}}, "method": {"name": "magnetocrystalline anisotropy, for the crystal as relaxed in r²SCAN", "program": "dft"}, "notes": ["The remaining notes are on the crystal's structure and ground state.", "r²SCAN can choose the wrong magnetic order, or give one to a crystal that really has none."], "caution": "The crystal's structure or ground state is in some doubt; see the notes after the results.", "structure": {"cell": {"a": 5.336, "b": 8.566, "c": 8.67, "beta": 120.44}, "sites": [["Ag", "4e", 0.0489, 0.0029, 0.3215], ["Cr", "4e", 0.3482, 0.7048, 0.6137], ["O", "4e", 0.185, 0.6136, 0.0711], ["O", "4e", 0.165, 0.5938, 0.4404], ["O", "4e", 0.3228, 0.2252, 0.8415], ["O", "4e", 0.3497, 0.6289, 0.7883]], "relaxed_in": "r²SCAN", "starting_structure": "a calculated one from the Materials Project"}, "ground_state": {"method": "r²SCAN", "program": "dft", "energy_above_hull_meV_per_atom": 61, "magnetic_order": "antiferromagnetic"}, "notes_on_the_results": {"notes": ["The anisotropy is not settled, since second variation couldn't be solved, and self-consistent runs alone aren't made for an order of so low a symmetry. The finest k-mesh has 54 points, with a smearing of 0.05 eV.", "The remaining notes are on the crystal's structure and ground state.", "The crystal's relaxation moved far from the starting structure.", "Another structure of this formula, one from the Materials Project in space group Cmcm, lies 7 meV per atom below the crystal.", "Without a U, the gap in r²SCAN of a compound with moments on an open d shell can be several times too narrow."]}, "run_times": {"this_calculation": ["r²SCAN single point with force-theorem magnetic anisotropy, stopped by an error (24 atoms, 54 k-points, spin-polarised): 64 s on 16 vCPUs (AMD EPYC).", "r²SCAN single point (24 atoms, 54 k-points, spin-polarised): 71 s on 16 vCPUs (Intel Xeon).", "pymatgen, Ewald sums of magnetic dipoles: 2 s on 4 vCPUs (Intel Xeon).", "Together these used 36 vCPU-minutes."]}}